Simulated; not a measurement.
{"formula": "CsKPtBi2", "space_group": "Pmma", "property": "Bader charges", "method": {"name": "r²SCAN+rVV10, with Bader's analysis of the density", "program": "our DFT code", "known_error": "In our tests on over 100 crystals, our DFT code's and VASP's mean charges of an element differed by 0.01 e in the median, and by about 0.3 e at most, in perchlorates, where our DFT code's match a calculation with all the electrons."}, "notes": ["A Bader charge is not an oxidation state: in a salt it's usually smaller, and in an alloy it also counts how the atoms share the space.", "Our own script averages the atoms' charges, and gives any maximum of the density on a bond between two like atoms of a non-metal or metalloid to those atoms.", "The values leave out spin–orbit coupling.", "The remaining notes are on the crystal's structure and ground state.", "The ground state's two gaps alone don't show whether spin–orbit coupling has inverted the bands.", "Without spin–orbit coupling, the gap in r²SCAN+rVV10 of a compound of Pb, Bi or Po can be far wider than the real one, as it is in PbTe and Bi₂Te₃."], "structure": {"cell": {"a": 6.884, "b": 7.175, "c": 7.474}, "sites": [["Cs", "2e", 0.25, 0, 0.2421], ["K", "2f", 0.25, 0.5, 0.3497], ["Pt", "2b", 0, 0.5, 0], ["Bi", "4k", 0.25, 0.2896, 0.797]], "relaxed_in": "r²SCAN+rVV10", "starting_structure": "a calculated one from the Alexandria database"}, "values": {"mean_charges_e": {"Cs": 0.71, "K": 0.74, "Pt": -0.86, "Bi": -0.3}, "mean_basin_volumes_Å3": {"Cs": 42.0, "K": 22.1, "Pt": 28.2, "Bi": 46.2}}, "ground_state": {"method": "r²SCAN+rVV10", "program": "our DFT code", "energy_above_hull_meV_per_atom": 7, "magnetic_order": "none"}, "run_times": {"this_property": ["Our DFT code, r²SCAN+rVV10 single point with Bader charges (10 atoms, 120 k-points): 47 s on 4 vCPUs (Intel Xeon)."]}}